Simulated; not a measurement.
{"formula": "Rb2Si2S5", "space_group": "C2/c", "property": "electronic permittivity and Born charges", "method": {"name": "HSE06 perturbation theory, with the ions held, on the structure from r²SCAN+rVV10", "program": "dft", "known_error": "In our tests of HSE06 on 19 crystals without moments, the electronic permittivity was typically 2% from the measured one, and at worst 35% too low."}, "notes": ["The indices and the reflectance, at normal incidence, hold well below the gap and above the vibrations, and the polarisability is by Clausius and Mossotti's relation. A single permittivity is a mean over directions, and the single index and the reflectance follow from the mean electronic permittivity. The principal indices are listed lowest first, and the birefringence is their spread.", "Tensors have x along a and y in the plane of a and b, and a Born tensor is that of the atom at its site's listed position, with a row for each direction of the field. An element's sites are numbered in the structure's order.", "The structure's stability wasn't tested in HSE06.", "The remaining notes are on the crystal's structure and ground state.", "The gap in r²SCAN+rVV10 is typically 20 to 30% too narrow, by our tests."], "caution": "Some of these results are doubtful; see the notes after them.", "values": {"electronic_permittivity": 3.45, "refractive_index": 1.86, "principal_refractive_indices": [1.85, 1.861, 1.865], "birefringence": 0.014, "reflectance_below_the_gap": 0.09, "electronic_polarisability_Å3_per_formula_unit": 26.4, "electronic_permittivity_tensor": [[3.48, 0, -0.01], [0, 3.46, 0], [-0.01, 0, 3.42]], "born_charges_e": [{"site": "Rb1", "mean": 1.37, "tensor": [[1.37, -0.01, -0.04], [-0.09, 1.43, -0.08], [0.17, -0.21, 1.29]]}, {"site": "Rb2", "mean": 1.26, "tensor": [[1.26, -0.03, -0.09], [-0.12, 1.22, 0.03], [-0.23, -0.18, 1.29]]}, {"site": "Si1", "mean": 2.3, "tensor": [[2.4, -0.25, -0.28], [-0.21, 2.3, 0.29], [-0.17, 0.15, 2.21]]}, {"site": "Si2", "mean": 2.26, "tensor": [[2.3, 0.16, 0.3], [0.16, 2.29, 0.26], [0.14, 0.16, 2.2]]}, {"site": "S1", "mean": -1.28, "tensor": [[-1.28, 0, -0.63], [0, -1.32, 0], [-0.56, 0, -1.24]]}, {"site": "S2", "mean": -1.35, "tensor": [[-1.42, 0, 0.56], [0, -1.34, 0], [0.51, 0, -1.29]]}, {"site": "S3", "mean": -1.35, "tensor": [[-1.38, -0.52, -0.04], [-0.51, -1.36, -0.09], [0.01, -0.03, -1.31]]}, {"site": "S4", "mean": -1.67, "tensor": [[-1.74, 0.56, 0.61], [0.53, -1.68, -0.56], [0.45, -0.41, -1.58]]}, {"site": "S5", "mean": -1.3, "tensor": [[-1.33, 0, 0.08], [-0.01, -1.32, -0.59], [0.06, -0.54, -1.24]]}, {"site": "S6", "mean": -1.56, "tensor": [[-1.53, -0.5, -0.52], [-0.5, -1.56, -0.53], [-0.39, -0.42, -1.59]]}]}, "structure": {"cell": {"a": 15.058, "b": 15.126, "c": 9.01, "beta": 106.72}, "sites": [["Rb", "8f", 0.1345, 0.071, 0.1381], ["Rb", "8f", 0.1547, 0.3635, 0.3743], ["Si", "8f", 0.0646, 0.2054, 0.6181], ["Si", "8f", 0.1057, 0.3718, 0.9005], ["S", "4e", 0, 0.5464, 0.25], ["S", "4e", 0, 0.8797, 0.25], ["S", "8f", 0.0423, 0.2856, 0.0324], ["S", "8f", 0.117, 0.1298, 0.4764], ["S", "8f", 0.1699, 0.2876, 0.7649], ["S", "8f", 0.2046, 0.4454, 0.0505]], "relaxed_in": "r²SCAN+rVV10", "starting_structure": "a calculated one from the Materials Cloud three-dimensional crystals database, as copied in the data set Massive Atomic Diversity"}, "ground_state": {"method": "r²SCAN+rVV10", "program": "dft", "energy_above_hull_meV_per_atom": 0, "magnetic_order": "none"}, "notes_on_the_results": {"notes": ["Those differ slightly, which adds to the error of any difference between the runs, and can by itself fail a check.", "The field's k-mesh was a little too coarse. So HSE06's response is corrected by two thirds of the change that r²SCAN shows from that mesh to a converged one, since HSE06's electronic permittivity changed by about that share in our tests. Uncorrected, the mean electronic permittivity is 3.41."]}, "run_times": {"this_property": ["HSE06 single point (36 atoms, 3 k-points): 21 s on 16 vCPUs (Intel Xeon).", "HSE06 DFPT permittivity and Born charges with their ground state (36 atoms, 3 k-points): 26 min on 32 vCPUs (Intel Xeon).", "r²SCAN DFPT permittivity and Born charges with their ground state (36 atoms, 3 k-points): 68 s on 16 vCPUs (AMD EPYC).", "r²SCAN DFPT permittivity and Born charges with their ground state (36 atoms, 12 k-points, further k-points of its own for the field's response): 79 s on 16 vCPUs (Intel Xeon).", "Together these used 15 vCPU-hours."]}}